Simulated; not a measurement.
{"formula": "HgGeSe", "space_group": "Pmn2_1", "property": "band gap", "method": {"name": "HSE06, without phonons or spin–orbit coupling, but for the values that name the coupling", "program": "dft"}, "notes": ["HSE06's band edges were sought on its k-mesh, at points where the ground state's bands lie at or near their edges, and where its own levels pointed to a narrower gap. So a place that symmetry doesn't fix is usually taken from those bands, and is only rough.", "The change that spin–orbit coupling makes to the gap is from HSE06 made self-consistent with it.", "In our tests on 16 gaps under 4 eV, HSE06 with the coupling was 0.2 eV narrower than measured on average, and it can be 1 eV narrower in an ionic crystal.", "Coordinates of k are in the reciprocal axes of the conventional cell."], "caution": "The crystal's structure or ground state is in some doubt; see the notes after the results.", "values": {"band_gap_eV": 0.54, "gap_type": "indirect", "valence_top_at": "near k = (0.1, 0, 0.29)", "conduction_bottom_at": "zone-boundary point k = (0.5, 0, 0.5)", "least_direct_gap_eV": 1.3, "least_direct_gap_at": "near k = (0, 0.06, 0.32)", "band_gap_with_spin_orbit_eV": 0.45, "least_direct_gap_with_spin_orbit_eV": 1.21}, "structure": {"cell": {"a": 3.643, "b": 7.457, "c": 5.806}, "sites": [["Hg", "2a", 0, 0.0284, 0], ["Ge", "2a", 0, 0.6318, 0.3525], ["Se", "2a", 0, 0.6027, 0.7949]], "relaxed_in": "r²SCAN+rVV10", "starting_structure": "a calculated one from the Alexandria database"}, "ground_state": {"method": "r²SCAN+rVV10", "program": "dft", "energy_above_hull_meV_per_atom": 83, "band_gap_eV": 0.43, "band_gap_with_spin_orbit_eV": 0.34, "magnetic_order": "none"}, "notes_on_the_results": {"notes": ["The remaining notes are on the crystal's structure and ground state.", "The crystal's relaxation moved far from the starting structure.", "Another structure of this formula, one from Alexandria in space group P2_1/m, lies 11 meV per atom below the crystal."], "on_the_method": {"known_error": "In our tests on 27 semiconductors to which it gave under 1 eV, HSE06 missed the measured gap by 0.2 eV on average."}}, "run_times": {"this_property": ["HSE06 single point with band energies, 2 runs (6 atoms): 22 s (45 k-points, bands at 3 k-points) and 69 s (108 k-points, bands at 6 k-points) on 16 vCPUs (AMD EPYC).", "HSE06+SOC single point with band energies (6 atoms, 45 k-points, bands at 3 k-points): 1.8 min on 16 vCPUs (AMD EPYC).", "Together these used 54 vCPU-minutes."]}}